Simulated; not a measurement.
{"formula": "Ca2Pt3O8", "space_group": "R-3m", "property": "point defect", "of": {"defect": "C on O's site", "site": ["O", "6c", 0, 0, 0.1045]}, "method": {"name": "HSE06 supercell at one k-point, with the atoms held where r²SCAN left them after a search in PBEsol, and corrected for its size", "program": "VASP 6.6.1, with our DFT code for the band gap and the permittivities, and pydefect 0.10.1 for the correction", "known_error": "Only two deep acceptors' levels were checked, which were 0.06 and 0.13 eV deeper than measured."}, "notes": ["Charges from 0 to −2 were calculated, in a supercell of 78 atoms whose images lie 10.8 Å apart. There, at one mean-value k-point, away from Γ, VASP relaxed nine defect structures with PBEsol, and then, with r²SCAN, the best at each charge that the defect held. A relaxation stops, often at its first step in the second functional, once it is predicted to gain under 4 meV more in the first or 8 meV in the second, and that gain is counted. One that runs out of steps may have up to 50 meV left. The size correction (after Kumagai and Oba) uses a static permittivity of 7.4 to 9.5 by axis. Of two sites it is on the one that is lowest at a charge of −2, by 2.52 eV in PBEsol. Its other charges were started only there, and on another site its levels may differ.", "Only the nearest neighbours are listed, so longer bonds may be left out.", "In such a compound of Pt, HSE06's gap may be too wide as well as too narrow, and the levels' depths err with it.", "The remaining notes are on the crystal's structure and ground state.", "In our tests on compounds of Rh, Ir, Pd, Pt or Au with oxygen or a halogen, the gap in r²SCAN was typically 30 to 50% narrower than HSE06's, which may itself be too wide."], "caution": "Some of these results are doubtful; see the notes after them.", "structure": {"cell": {"a": 6.223, "c": 15.366}, "sites": [["Ca", "6c", 0, 0, 0.3548], ["Pt", "9d", 0.5, 0, 0.5], ["O", "6c", 0, 0, 0.1045], ["O", "18h", 0.149, 0.851, 0.2377]], "relaxed_in": "r²SCAN", "starting_structure": "a measured one from the Crystallography Open Database"}, "values": {"host_band_gap_eV": 2.91, "stable_charges": null, "transition_levels": [{"charges": "0/-2", "above_valence_band_eV": null, "below_conduction_band_eV": null}]}, "ground_state": {"method": "r²SCAN", "program": "our DFT code", "energy_above_hull_meV_per_atom": 0, "magnetic_order": "none"}, "notes_on_the_results": {"notes": ["VASP then ran HSE06 on two of the defect's structures and on the perfect cell, with the atoms held. Those are the states that were stable in r²SCAN or might become so, and the hybrid hasn't tested any other charge. The valence-band top is the perfect cell's highest level, moved by r²SCAN's step from its k-point to the true top, and the gap of 2.9 eV is HSE06's by our DFT code. These values leave out spin–orbit coupling, which widens the ground state's gap by 0.06 eV.", "The study in r²SCAN has these doubts. At a charge of −2, but for the move of the conduction-band bottom to HSE06's, electrons are bound hardly more deeply than in the perfect crystal, if at all, and may lie on the host. So that charge isn't counted. Whether a charge more positive than −1 is stable isn't known, since that turns on an energy that this method can't give. Whether a charge more negative than −1 is stable isn't known, since that turns on an energy that this method can't give. The hybrid ran only on its structures, so a level beside a charge of −2 isn't settled here either.", "As the Fermi level rises through the gap, the defect's charge seems to go from 0 to −2. (0/−2) isn't settled: at a charge of −1, the search for a trapped hole found only one that has at most a quarter of its orbital on any one atom, and whose depth this method can't give. Such a carrier can still be a small polaron that one atom shares with its neighbours. By r²SCAN or r²SCAN+rVV10, with the self-interaction taken out, most that we examined had over two thirds of their orbital on seven atoms. Whatever that state's energy, the charges 0 and −2 cross 2.15 eV above the valence-band top and 0.76 eV below the conduction-band bottom. The charge of 0 may not be stable at all, since the state at a charge of −1 may lie lower. No positive state was found to be stable in the gap.", "Counting from the valence-band top, the study from r²SCAN's energies, in the same gap, has (0/−2) unsettled at 2.11 eV. Not all of that study's levels are settled.", "At a charge of −2, it has 3 Pt at 2.04 Å, where O had 3 Pt at 2.03 Å. At a charge of 0, it has 3 Pt at 1.91 Å, where O had 3 Pt at 2.03 Å, and lies 0.3 Å off the site.", "No run was made at a positive charge, since the search stops where PBEsol shows no level of the defect's own for more holes, so such a state isn't ruled out.", "The remaining notes are on the crystal's structure and ground state.", "Learned potentials relaxed some other structures of this formula and put them higher, and DFT didn't calculate them, so one may still be lower."]}, "run_times": {"this_property": ["Our DFT code, r²SCAN single point (13 atoms, 4×4×4 k-mesh): 6 s on 4 vCPUs (AMD EPYC).", "Our DFT code, HSE06 single point with band energies (13 atoms, 108 k-points, bands at 2 k-points): 61 s on 16 vCPUs (AMD EPYC).", "Our DFT code, r²SCAN single point with band energies (13 atoms, 5×5×5 k-mesh, bands at 4 k-points): 7 s on 4 vCPUs (AMD EPYC).", "Our DFT code, r²SCAN DFPT Γ-point phonons, permittivity and Born charges with their ground state (13 atoms, 108 k-points, further k-points of its own for the field's response): 32 s on 16 vCPUs (AMD EPYC).", "pydefect, finite-size charge corrections, 16 runs: 2 to 5 s each on 4 vCPUs, summing to 44 s.", "Its runs, timed or not, include those on the perfect crystal, and the semilocal search for the defect's structures."]}}